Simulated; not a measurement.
{"series": "A free film of ZrO2, 6 layers of cations thick, with 4 in each, at its crystal's own lattice, doped with 1 × (1 Y for Zr and 1 interstitial H) in the cell", "what_changes": "the phase and its face", "about": "These values are gathered from the members' own records, and the series may have further members that aren't given here. A pair of members is compared in the methods that have both. The methods disagree on it if two put it in opposite orders, each by more than any stated margin, and it's otherwise too close to tell if one is within that margin. Signs are counted likewise. A percentage is null where the mean size is within the margin. Agreement between methods doesn't show that they're right.", "quantities": [{"quantity": "the segregation energy from the middle to the top layer, in eV for each atom of the first-named dopant", "methods_and_checks": ["Single points, in VASP unless another code is named, on r²SCAN+rVV10 structures that the learned potential PET-MAD searched, at 0 K with static nuclei. One-shot HSE06 is HSE06's energy and levels on r²SCAN+rVV10's orbitals, without self-consistency. Each member is in the lowest form that was found to keep its phase and its dopants' depth, and their sites in those needn't be alike. r²SCAN+rVV10's segregation energies, against 4 estimated from annealed surfaces (Y in ZrO2 and Al2O3, Ca in MgO and Mg in Al2O3): 143% off on average (our mark is 50%), and 3 are too large in size; 4 of 4 have the right sign. This missed our marks. Their trends across dopants, and the solution energies, are unchecked. A search with twice the effort, from another seed, found a lower form, by over 0.05 eV a cell, in 3 of 35 of the dopants' depths that keep their phase. The largest gain was 1.05 eV a cell, or 70% of their mean solution energy."], "members": [{"member": "monoclinic (P2₁/c), (-111)", "r²SCAN+rVV10": -1.591, "r²SCAN": -1.586, "PBEsol": -1.444, "LDA": -1.448, "one-shot HSE06": -1.665}, {"member": "monoclinic (P2₁/c), (001)", "note": "Its record lists doubts.", "r²SCAN+rVV10": -1.37, "r²SCAN": -1.411, "PBEsol": -1.301, "LDA": -1.258, "one-shot HSE06": -1.514}, {"member": "polar orthorhombic (Pca2₁), (001), with 2 × (OH⁻ added on the polarisation's positive face and H⁺ added on its negative one)", "note": "Its record lists doubts. With the dopants in the middle, the bonds of a face's layer change by 0.62 Å, though the film passes our mark, so the values that count from it include that rearrangement. Its top is the polarisation's negative face.", "r²SCAN+rVV10": -1.331, "r²SCAN": -1.262, "PBEsol": -1.101, "LDA": -1.147, "one-shot HSE06": -1.323}, {"member": "polar orthorhombic (Pca2₁), (100)", "note": "Its record lists doubts. With the dopants in the second layer, the H has ended at the top face, so the values there include its own segregation.", "r²SCAN+rVV10": -1.544, "r²SCAN": -1.52, "PBEsol": -1.417, "LDA": -1.448, "one-shot HSE06": -1.607}, {"member": "tetragonal (P4₂/nmc), (101)", "note": "Its record lists doubts.", "r²SCAN+rVV10": -1.998, "r²SCAN": -1.912, "PBEsol": -1.844, "LDA": -2.015, "one-shot HSE06": -1.961}], "agreement": {"margin": 0.03, "all methods": {"on_each_member's_sign": {"agree": 5, "disagree": 0}, "on_each_pair's_order": {"agree": 9, "disagree": 0, "too_close_to_tell": 1}}, "r²SCAN against r²SCAN+rVV10": {"on_each_member's_sign": {"agree": 5, "disagree": 0}, "on_each_pair's_order": {"agree": 10, "disagree": 0}, "mean_difference": 0.0286, "mean_absolute_difference_as_percent_of_the_mean_size": 2.9, "mean_absolute_difference_in_changes_between_members_as_percent_of_their_mean_size": 20.5}, "PBEsol against r²SCAN+rVV10": {"on_each_member's_sign": {"agree": 5, "disagree": 0}, "on_each_pair's_order": {"agree": 9, "disagree": 0, "too_close_to_tell": 1}, "mean_difference": 0.145, "mean_absolute_difference_as_percent_of_the_mean_size": 9.3, "mean_absolute_difference_in_changes_between_members_as_percent_of_their_mean_size": 22.4}, "LDA against r²SCAN+rVV10": {"on_each_member's_sign": {"agree": 5, "disagree": 0}, "on_each_pair's_order": {"agree": 9, "disagree": 0, "too_close_to_tell": 1}, "mean_difference": 0.104, "mean_absolute_difference_as_percent_of_the_mean_size": 7.0, "mean_absolute_difference_in_changes_between_members_as_percent_of_their_mean_size": 28.9}, "one-shot HSE06 against r²SCAN+rVV10": {"on_each_member's_sign": {"agree": 5, "disagree": 0}, "on_each_pair's_order": {"agree": 10, "disagree": 0}, "mean_difference": -0.0472, "mean_absolute_difference_as_percent_of_the_mean_size": 4.2, "mean_absolute_difference_in_changes_between_members_as_percent_of_their_mean_size": 28.6}}}, {"quantity": "the segregation energy from the middle to the second layer, in eV for each atom of the first-named dopant", "methods_and_checks": ["Single points, in VASP unless another code is named, on r²SCAN+rVV10 structures that the learned potential PET-MAD searched, at 0 K with static nuclei. One-shot HSE06 is HSE06's energy and levels on r²SCAN+rVV10's orbitals, without self-consistency. Each member is in the lowest form that was found to keep its phase and its dopants' depth, and their sites in those needn't be alike. r²SCAN+rVV10's segregation energies, against 4 estimated from annealed surfaces (Y in ZrO2 and Al2O3, Ca in MgO and Mg in Al2O3): 143% off on average (our mark is 50%), and 3 are too large in size; 4 of 4 have the right sign. This missed our marks. Their trends across dopants, and the solution energies, are unchecked. A search with twice the effort, from another seed, found a lower form, by over 0.05 eV a cell, in 3 of 35 of the dopants' depths that keep their phase. The largest gain was 1.05 eV a cell, or 70% of their mean solution energy."], "members": [{"member": "monoclinic (P2₁/c), (-111)", "r²SCAN+rVV10": 0.018, "r²SCAN": 0.029, "PBEsol": 0.017, "LDA": -0.001, "one-shot HSE06": 0.03}, {"member": "monoclinic (P2₁/c), (001)", "note": "Its record lists doubts.", "r²SCAN+rVV10": -0.661, "r²SCAN": -0.685, "PBEsol": -0.664, "LDA": -0.642, "one-shot HSE06": -0.736}, {"member": "polar orthorhombic (Pca2₁), (100)", "note": "Its record lists doubts. With the dopants in the second layer, the H has ended at the top face, so the values there include its own segregation.", "r²SCAN+rVV10": -0.399, "r²SCAN": -0.391, "PBEsol": -0.448, "LDA": -0.514, "one-shot HSE06": -0.473}, {"member": "tetragonal (P4₂/nmc), (101)", "note": "Its record lists doubts.", "r²SCAN+rVV10": -0.282, "r²SCAN": -0.274, "PBEsol": -0.366, "LDA": -0.468, "one-shot HSE06": -0.381}], "agreement": {"margin": 0.03, "all methods": {"on_each_member's_sign": {"agree": 3, "disagree": 0, "too_close_to_tell": 1}, "on_each_pair's_order": {"agree": 6, "disagree": 0}}, "r²SCAN against r²SCAN+rVV10": {"on_each_member's_sign": {"agree": 3, "disagree": 0, "too_close_to_tell": 1}, "on_each_pair's_order": {"agree": 6, "disagree": 0}, "mean_difference": 0.00075, "mean_absolute_difference_as_percent_of_the_mean_size": 3.7, "mean_absolute_difference_in_changes_between_members_as_percent_of_their_mean_size": 4.9}, "PBEsol against r²SCAN+rVV10": {"on_each_member's_sign": {"agree": 3, "disagree": 0, "too_close_to_tell": 1}, "on_each_pair's_order": {"agree": 6, "disagree": 0}, "mean_difference": -0.0343, "mean_absolute_difference_as_percent_of_the_mean_size": 10.1, "mean_absolute_difference_in_changes_between_members_as_percent_of_their_mean_size": 13.7}, "LDA against r²SCAN+rVV10": {"on_each_member's_sign": {"agree": 3, "disagree": 0, "too_close_to_tell": 1}, "on_each_pair's_order": {"agree": 6, "disagree": 0}, "mean_difference": -0.0753, "mean_absolute_difference_as_percent_of_the_mean_size": 24.9, "mean_absolute_difference_in_changes_between_members_as_percent_of_their_mean_size": 33.0}, "one-shot HSE06 against r²SCAN+rVV10": {"on_each_member's_sign": {"agree": 3, "disagree": 0, "too_close_to_tell": 1}, "on_each_pair's_order": {"agree": 6, "disagree": 0}, "mean_difference": -0.059, "mean_absolute_difference_as_percent_of_the_mean_size": 19.1, "mean_absolute_difference_in_changes_between_members_as_percent_of_their_mean_size": 15.5}}}, {"quantity": "the segregation energy from the second to the top layer, in eV for each atom of the first-named dopant", "methods_and_checks": ["Single points, in VASP unless another code is named, on r²SCAN+rVV10 structures that the learned potential PET-MAD searched, at 0 K with static nuclei. One-shot HSE06 is HSE06's energy and levels on r²SCAN+rVV10's orbitals, without self-consistency. Each member is in the lowest form that was found to keep its phase and its dopants' depth, and their sites in those needn't be alike. r²SCAN+rVV10's segregation energies, against 4 estimated from annealed surfaces (Y in ZrO2 and Al2O3, Ca in MgO and Mg in Al2O3): 143% off on average (our mark is 50%), and 3 are too large in size; 4 of 4 have the right sign. This missed our marks. Their trends across dopants, and the solution energies, are unchecked. A search with twice the effort, from another seed, found a lower form, by over 0.05 eV a cell, in 3 of 35 of the dopants' depths that keep their phase. The largest gain was 1.05 eV a cell, or 70% of their mean solution energy."], "members": [{"member": "monoclinic (P2₁/c), (-111)", "r²SCAN+rVV10": -1.609, "r²SCAN": -1.615, "PBEsol": -1.46, "LDA": -1.447, "one-shot HSE06": -1.696}, {"member": "monoclinic (P2₁/c), (001)", "note": "Its record lists doubts.", "r²SCAN+rVV10": -0.709, "r²SCAN": -0.726, "PBEsol": -0.638, "LDA": -0.615, "one-shot HSE06": -0.778}, {"member": "polar orthorhombic (Pca2₁), (100)", "note": "Its record lists doubts. With the dopants in the second layer, the H has ended at the top face, so the values there include its own segregation.", "r²SCAN+rVV10": -1.145, "r²SCAN": -1.13, "PBEsol": -0.969, "LDA": -0.934, "one-shot HSE06": -1.133}, {"member": "tetragonal (P4₂/nmc), (101)", "note": "Its record lists doubts.", "r²SCAN+rVV10": -1.717, "r²SCAN": -1.639, "PBEsol": -1.478, "LDA": -1.546, "one-shot HSE06": -1.58}], "agreement": {"margin": 0.03, "all methods": {"on_each_member's_sign": {"agree": 4, "disagree": 0}, "on_each_pair's_order": {"agree": 5, "disagree": 1}}, "r²SCAN against r²SCAN+rVV10": {"on_each_member's_sign": {"agree": 4, "disagree": 0}, "on_each_pair's_order": {"agree": 5, "disagree": 0, "too_close_to_tell": 1}, "mean_difference": 0.0175, "mean_absolute_difference_as_percent_of_the_mean_size": 2.2, "mean_absolute_difference_in_changes_between_members_as_percent_of_their_mean_size": 8.8}, "PBEsol against r²SCAN+rVV10": {"on_each_member's_sign": {"agree": 4, "disagree": 0}, "on_each_pair's_order": {"agree": 5, "disagree": 0, "too_close_to_tell": 1}, "mean_difference": 0.159, "mean_absolute_difference_as_percent_of_the_mean_size": 12.3, "mean_absolute_difference_in_changes_between_members_as_percent_of_their_mean_size": 15.2}, "LDA against r²SCAN+rVV10": {"on_each_member's_sign": {"agree": 4, "disagree": 0}, "on_each_pair's_order": {"agree": 6, "disagree": 0}, "mean_difference": 0.159, "mean_absolute_difference_as_percent_of_the_mean_size": 12.3, "mean_absolute_difference_in_changes_between_members_as_percent_of_their_mean_size": 10.3}, "one-shot HSE06 against r²SCAN+rVV10": {"on_each_member's_sign": {"agree": 4, "disagree": 0}, "on_each_pair's_order": {"agree": 5, "disagree": 1}, "mean_difference": -0.00175, "mean_absolute_difference_as_percent_of_the_mean_size": 5.9, "mean_absolute_difference_in_changes_between_members_as_percent_of_their_mean_size": 21.6}}}, {"quantity": "the solution energy in the middle, against the dopants' and the host's own compounds and free H2O at 0 K, in eV for each atom of the first-named dopant", "methods_and_checks": ["Single points, in VASP unless another code is named, on r²SCAN+rVV10 structures that the learned potential PET-MAD searched, at 0 K with static nuclei. One-shot HSE06 is HSE06's energy and levels on r²SCAN+rVV10's orbitals, without self-consistency. Each member is in the lowest form that was found to keep its phase and its dopants' depth, and their sites in those needn't be alike. r²SCAN+rVV10's segregation energies, against 4 estimated from annealed surfaces (Y in ZrO2 and Al2O3, Ca in MgO and Mg in Al2O3): 143% off on average (our mark is 50%), and 3 are too large in size; 4 of 4 have the right sign. This missed our marks. Their trends across dopants, and the solution energies, are unchecked. A search with twice the effort, from another seed, found a lower form, by over 0.05 eV a cell, in 3 of 35 of the dopants' depths that keep their phase. The largest gain was 1.05 eV a cell, or 70% of their mean solution energy."], "members": [{"member": "monoclinic (P2₁/c), (-111)", "r²SCAN+rVV10": -0.023, "r²SCAN": 0.08, "PBEsol": 0.016, "LDA": -0.243, "one-shot HSE06": 0.206}, {"member": "monoclinic (P2₁/c), (001)", "note": "Its record lists doubts.", "r²SCAN+rVV10": -0.143, "r²SCAN": 0.02, "PBEsol": -0.022, "LDA": -0.36, "one-shot HSE06": 0.183}, {"member": "polar orthorhombic (Pca2₁), (001), with 2 × (OH⁻ added on the polarisation's positive face and H⁺ added on its negative one)", "note": "Its record lists doubts. With the dopants in the middle, the bonds of a face's layer change by 0.62 Å, though the film passes our mark, so the values that count from it include that rearrangement. Its top is the polarisation's negative face.", "r²SCAN+rVV10": -0.241, "r²SCAN": -0.175, "PBEsol": -0.316, "LDA": -0.6, "one-shot HSE06": -0.059}, {"member": "polar orthorhombic (Pca2₁), (100)", "note": "Its record lists doubts. With the dopants in the second layer, the H has ended at the top face, so the values there include its own segregation.", "r²SCAN+rVV10": 0.182, "r²SCAN": 0.286, "PBEsol": 0.183, "LDA": -0.1, "one-shot HSE06": 0.384}, {"member": "tetragonal (P4₂/nmc), (101)", "note": "Its record lists doubts.", "r²SCAN+rVV10": 0.139, "r²SCAN": 0.159, "PBEsol": 0.148, "LDA": 0.054, "one-shot HSE06": 0.253}], "agreement": {"margin": 0.03, "all methods": {"on_each_member's_sign": {"agree": 2, "disagree": 3}, "on_each_pair's_order": {"agree": 8, "disagree": 1, "too_close_to_tell": 1}}, "r²SCAN against r²SCAN+rVV10": {"on_each_member's_sign": {"agree": 3, "disagree": 0, "too_close_to_tell": 2}, "on_each_pair's_order": {"agree": 10, "disagree": 0}, "mean_difference": 0.0912, "mean_absolute_difference_as_percent_of_the_mean_size": 62.6, "mean_absolute_difference_in_changes_between_members_as_percent_of_their_mean_size": 28.7}, "PBEsol against r²SCAN+rVV10": {"on_each_member's_sign": {"agree": 3, "disagree": 0, "too_close_to_tell": 2}, "on_each_pair's_order": {"agree": 10, "disagree": 0}, "mean_difference": 0.019, "mean_absolute_difference_as_percent_of_the_mean_size": 33.7, "mean_absolute_difference_in_changes_between_members_as_percent_of_their_mean_size": 38.1}, "LDA against r²SCAN+rVV10": {"on_each_member's_sign": {"agree": 3, "disagree": 1, "too_close_to_tell": 1}, "on_each_pair's_order": {"agree": 9, "disagree": 1}, "mean_difference": -0.233, "mean_absolute_difference_as_percent_of_the_mean_size": 159.8, "mean_absolute_difference_in_changes_between_members_as_percent_of_their_mean_size": 54.3}, "one-shot HSE06 against r²SCAN+rVV10": {"on_each_member's_sign": {"agree": 3, "disagree": 1, "too_close_to_tell": 1}, "on_each_pair's_order": {"agree": 9, "disagree": 0, "too_close_to_tell": 1}, "mean_difference": 0.211, "mean_absolute_difference_as_percent_of_the_mean_size": 144.6, "mean_absolute_difference_in_changes_between_members_as_percent_of_their_mean_size": 41.8}}}, {"quantity": "the solution energy in the top layer, against the dopants' and the host's own compounds and free H2O at 0 K, in eV for each atom of the first-named dopant", "methods_and_checks": ["Single points, in VASP unless another code is named, on r²SCAN+rVV10 structures that the learned potential PET-MAD searched, at 0 K with static nuclei. One-shot HSE06 is HSE06's energy and levels on r²SCAN+rVV10's orbitals, without self-consistency. Each member is in the lowest form that was found to keep its phase and its dopants' depth, and their sites in those needn't be alike. r²SCAN+rVV10's segregation energies, against 4 estimated from annealed surfaces (Y in ZrO2 and Al2O3, Ca in MgO and Mg in Al2O3): 143% off on average (our mark is 50%), and 3 are too large in size; 4 of 4 have the right sign. This missed our marks. Their trends across dopants, and the solution energies, are unchecked. A search with twice the effort, from another seed, found a lower form, by over 0.05 eV a cell, in 3 of 35 of the dopants' depths that keep their phase. The largest gain was 1.05 eV a cell, or 70% of their mean solution energy."], "members": [{"member": "monoclinic (P2₁/c), (-111)", "r²SCAN+rVV10": -1.615, "r²SCAN": -1.506, "PBEsol": -1.427, "LDA": -1.691, "one-shot HSE06": -1.46}, {"member": "monoclinic (P2₁/c), (001)", "note": "Its record lists doubts.", "r²SCAN+rVV10": -1.513, "r²SCAN": -1.392, "PBEsol": -1.324, "LDA": -1.618, "one-shot HSE06": -1.331}, {"member": "polar orthorhombic (Pca2₁), (001), with 2 × (OH⁻ added on the polarisation's positive face and H⁺ added on its negative one)", "note": "Its record lists doubts. With the dopants in the middle, the bonds of a face's layer change by 0.62 Å, though the film passes our mark, so the values that count from it include that rearrangement. Its top is the polarisation's negative face.", "r²SCAN+rVV10": -1.571, "r²SCAN": -1.437, "PBEsol": -1.417, "LDA": -1.747, "one-shot HSE06": -1.382}, {"member": "polar orthorhombic (Pca2₁), (100)", "note": "Its record lists doubts. With the dopants in the second layer, the H has ended at the top face, so the values there include its own segregation.", "r²SCAN+rVV10": -1.362, "r²SCAN": -1.235, "PBEsol": -1.235, "LDA": -1.548, "one-shot HSE06": -1.222}, {"member": "tetragonal (P4₂/nmc), (101)", "note": "Its record lists doubts.", "r²SCAN+rVV10": -1.86, "r²SCAN": -1.753, "PBEsol": -1.696, "LDA": -1.961, "one-shot HSE06": -1.708}], "agreement": {"margin": 0.03, "all methods": {"on_each_member's_sign": {"agree": 5, "disagree": 0}, "on_each_pair's_order": {"agree": 9, "disagree": 1}}, "r²SCAN against r²SCAN+rVV10": {"on_each_member's_sign": {"agree": 5, "disagree": 0}, "on_each_pair's_order": {"agree": 10, "disagree": 0}, "mean_difference": 0.12, "mean_absolute_difference_as_percent_of_the_mean_size": 7.5, "mean_absolute_difference_in_changes_between_members_as_percent_of_their_mean_size": 6.6}, "PBEsol against r²SCAN+rVV10": {"on_each_member's_sign": {"agree": 5, "disagree": 0}, "on_each_pair's_order": {"agree": 9, "disagree": 0, "too_close_to_tell": 1}, "mean_difference": 0.164, "mean_absolute_difference_as_percent_of_the_mean_size": 10.4, "mean_absolute_difference_in_changes_between_members_as_percent_of_their_mean_size": 14.4}, "LDA against r²SCAN+rVV10": {"on_each_member's_sign": {"agree": 5, "disagree": 0}, "on_each_pair's_order": {"agree": 9, "disagree": 1}, "mean_difference": -0.129, "mean_absolute_difference_as_percent_of_the_mean_size": 8.1, "mean_absolute_difference_in_changes_between_members_as_percent_of_their_mean_size": 26.9}, "one-shot HSE06 against r²SCAN+rVV10": {"on_each_member's_sign": {"agree": 5, "disagree": 0}, "on_each_pair's_order": {"agree": 10, "disagree": 0}, "mean_difference": 0.164, "mean_absolute_difference_as_percent_of_the_mean_size": 10.3, "mean_absolute_difference_in_changes_between_members_as_percent_of_their_mean_size": 11.7}}}, {"quantity": "the change in the top's vacuum level over the bottom's, with the dopants in the top layer, in eV", "methods_and_checks": [{"for": ["monoclinic (P2₁/c), (-111)", "monoclinic (P2₁/c), (001)", "polar orthorhombic (Pca2₁), (100)", "tetragonal (P4₂/nmc), (101)"], "about": "Single points, in VASP unless another code is named, on r²SCAN+rVV10 structures that the learned potential PET-MAD searched, at 0 K with static nuclei. One-shot HSE06 is HSE06's energy and levels on r²SCAN+rVV10's orbitals, without self-consistency. Each member is in the lowest form that was found to keep its phase and its dopants' depth, and their sites in those needn't be alike. It hasn't been checked against measurements. A search with twice the effort, from another seed, found a lower form, by over 0.05 eV a cell, in 3 of 35 of the dopants' depths that keep their phase. The largest gain was 1.05 eV a cell, or 70% of their mean solution energy. A doped film often has several nearly tied forms, and which is lowest can change the vacuum's step by 1 eV, or as much as its whole size."}, {"for": ["polar orthorhombic (Pca2₁), (001), with 2 × (OH⁻ added on the polarisation's positive face and H⁺ added on its negative one)"], "about": "Single points, in VASP unless another code is named, on r²SCAN+rVV10 structures that the learned potential PET-MAD searched, at 0 K with static nuclei. One-shot HSE06 is HSE06's energy and levels on r²SCAN+rVV10's orbitals, without self-consistency. Each member is in the lowest form that was found to keep its phase and its dopants' depth, and their sites in those needn't be alike. It hasn't been checked against measurements. A search with twice the effort, from another seed, found a lower form, by over 0.05 eV a cell, in 3 of 35 of the dopants' depths that keep their phase. The largest gain was 1.05 eV a cell, or 70% of their mean solution energy. With hydrogen on the faces, the levels depend on which of several nearly tied arrangements is lowest. In 33 of our first 94 watered films with several forms, those within 0.1 eV of each other differed by over 0.5 eV in the vacuum's step, and by up to 1.9 eV, or 30% of an ionisation energy. A doped film often has several nearly tied forms, and which is lowest can change the vacuum's step by 1 eV, or as much as its whole size."}], "members": [{"member": "monoclinic (P2₁/c), (-111)", "r²SCAN+rVV10": -0.84, "r²SCAN": -0.84, "PBEsol": -0.82, "LDA": -0.83}, {"member": "monoclinic (P2₁/c), (001)", "note": "Its record lists doubts. "}, {"member": "polar orthorhombic (Pca2₁), (001), with 2 × (OH⁻ added on the polarisation's positive face and H⁺ added on its negative one)", "note": "Its record lists doubts. With the dopants in the middle, the bonds of a face's layer change by 0.62 Å, though the film passes our mark, so the values that count from it include that rearrangement. Its top is the polarisation's negative face.", "r²SCAN+rVV10": -0.01, "r²SCAN": -0.01, "PBEsol": 0.0, "LDA": 0.0}, {"member": "polar orthorhombic (Pca2₁), (100)", "note": "Its record lists doubts. With the dopants in the second layer, the H has ended at the top face, so the values there include its own segregation.", "r²SCAN+rVV10": -1.12, "r²SCAN": -1.12, "PBEsol": -1.1, "LDA": -1.12}, {"member": "tetragonal (P4₂/nmc), (101)", "note": "Its record lists doubts.", "r²SCAN+rVV10": -1.27, "r²SCAN": -1.27, "PBEsol": -1.24, "LDA": -1.26}]}]}